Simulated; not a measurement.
{"formula": "Ti5S8", "space_group": "C2/m", "property": "Raman spectrum", "method": {"name": "harmonic modes at Γ, from force constants by displacements in r²SCAN", "program": "The DFT code, with our own scripts for the modes and their symmetries", "known_error": "In our tests on 8 metals, half of 23 measured Raman lines were met within 2.1%, but three were 13 to 15% off."}, "notes": ["Only a few kinds of bond are examined in naming a mode's motion, so it may also stretch others.", "The lines' areas aren't calculated.", "Scattering by magnons is left out.", "The k-points can move a metal's low modes far: in our tests a denser mesh raised one by half in one metal, and made a large imaginary one real in another."], "caution": "Some of these results are doubtful; see the notes after them.", "values": {"lines_allowed_by_symmetry": 18, "strongest_line_cm-1": null, "strongest_line_percent_of_area": null, "strongest_line_efficiency_1e-9_per_cm_per_sr": null, "total_efficiency_1e-9_per_cm_per_sr": null, "lines": [{"frequency_cm-1": 146, "symmetry": "Bg", "kinetic_energy_and_motion": "Ti 60%, S 40%"}, {"frequency_cm-1": 152, "symmetry": "Ag", "kinetic_energy_and_motion": "Ti 57%, S 43%"}, {"frequency_cm-1": 158, "symmetry": "Bg", "kinetic_energy_and_motion": "Ti 78%, S 22%"}, {"frequency_cm-1": 176, "symmetry": "Ag", "kinetic_energy_and_motion": "Ti 72%, S 28%"}, {"frequency_cm-1": 177, "symmetry": "Bg", "kinetic_energy_and_motion": "Ti 65%, S 35%"}, {"frequency_cm-1": 201, "symmetry": "Ag", "kinetic_energy_and_motion": "Ti 70%, S 30%"}, {"frequency_cm-1": 233, "symmetry": "Bg", "kinetic_energy_and_motion": "S 86%"}, {"frequency_cm-1": 247, "symmetry": "Ag", "kinetic_energy_and_motion": "S 89%"}, {"frequency_cm-1": 250, "symmetry": "Bg", "kinetic_energy_and_motion": "S 91%"}, {"frequency_cm-1": 272, "symmetry": "Ag", "kinetic_energy_and_motion": "S 86%"}, {"frequency_cm-1": 296, "symmetry": "Bg", "kinetic_energy_and_motion": "S 82%, Ti 18%; stretches Ti–S"}, {"frequency_cm-1": 299, "symmetry": "Ag", "kinetic_energy_and_motion": "S 83%, Ti 17%; stretches Ti–S"}, {"frequency_cm-1": 302, "symmetry": "Bg", "kinetic_energy_and_motion": "S 85%; stretches Ti–S"}, {"frequency_cm-1": 313, "symmetry": "Ag", "kinetic_energy_and_motion": "S 84%, Ti 16%; stretches Ti–S"}, {"frequency_cm-1": 322, "symmetry": "Ag", "kinetic_energy_and_motion": "S 97%"}, {"frequency_cm-1": 336, "symmetry": "Bg", "kinetic_energy_and_motion": "S 60%, Ti 40%; stretches Ti–S"}, {"frequency_cm-1": 364, "symmetry": "Ag", "kinetic_energy_and_motion": "S 83%, Ti 17%; stretches Ti–S"}, {"frequency_cm-1": 375, "symmetry": "Ag", "kinetic_energy_and_motion": "S 76%, Ti 24%; stretches Ti–S"}], "optical_modes_by_where_symmetry_allows_them": {"Raman": "10Ag + 8Bg", "infrared": "7Au + 11Bu"}}, "structure": {"cell": {"a": 11.538, "b": 6.882, "c": 8.232, "beta": 133.81}, "sites": [["Ti", "2a", 0, 0, 0], ["Ti", "4h", 0, 0.2644, 0.5], ["Ti", "4i", 0.2559, 0, 0.0108], ["S", "4i", 0.0352, 0, 0.3304], ["S", "4i", 0.4587, 0, 0.6671], ["S", "8j", 0.2082, 0.2491, 0.1697]], "relaxed_in": "r²SCAN", "starting_structure": "a calculated one from the Materials Project"}, "ground_state": {"method": "r²SCAN", "program": "dft", "energy_above_hull_meV_per_atom": 2, "magnetic_order": "antiferromagnetic", "kind_of_order_is_decided_in_this_method": false}, "notes_on_the_results": {"notes": ["In r²SCAN the crystal has no gap, so any laser would be in resonance.", "A separate calculation of its harmonic spectrum, by frozen waves, found no imaginary mode at its own wavevectors.", "The remaining notes are on the crystal's structure and ground state.", "Learned potentials relaxed some other structures of this formula and put them higher, and DFT didn't calculate them, so one may still be lower.", "The magnetic order is undecided, since the lowest states are too close to rank with confidence. Only some starts reach its moments, and DFT often gives such a metal moments that the real one lacks, so this one's may not be real."]}, "run_times": {"this_property": ["r²SCAN finite-difference Γ-point phonons with their ground state (26 atoms, 180 k-points, spin-polarised): 3.1 h on 16 vCPUs (Intel Xeon)."]}}